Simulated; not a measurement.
{"formula": "Cs2Hg2F7", "space_group": "P-1", "property": "electric field gradients and quadrupole couplings", "method": {"name": "r²SCAN", "program": "dft", "known_error": "These runs use the DFT code's usual PAW data, as the ground state did."}, "notes": ["The gradients are for atoms at rest. Vzz is the tensor's principal value of largest size. A coupling is the size of eQVzz/h, for the isotope's tabulated quadrupole moment Q (Stone, IAEA, INDC(NDS)-0833, 2021). A site's number counts its element's sites in the structure's order.", "Spin–orbit coupling is left out, which can move the gradients at and beside Hg. In our tests it moved some heavy elements' by next to nothing, and Bi's in Bi₂Se₃ by over half.", "We haven't compared a gradient at Hg with measurement, so the known error doesn't cover it.", "The gradients are those of the magnetic state, whose order, uneven filling of the orbitals or slight distortion can give a site a gradient or an asymmetry that the structure's symmetry forbids. Where it makes a site's atoms differ, the largest is given. An NQR line leaves out the hyperfine field of that order, which would split it.", "The remaining notes are on the crystal's structure and ground state.", "r²SCAN can choose the wrong magnetic order, or give one to a crystal that really has none."], "caution": "The crystal's structure or ground state is in some doubt; see the notes after the results.", "values": {"sites": {"Cs": {"Vzz_1e21_V_per_m2": -7.22, "asymmetry": 0.15, "isotope": "133Cs", "quadrupole_coupling_size_MHz": 0.598, "highest_NQR_line_MHz": 0.128}, "Hg": {"Vzz_1e21_V_per_m2": -19.9, "asymmetry": 0.22, "Vzz_axis": "towards a neighbouring F", "isotope": "201Hg", "quadrupole_coupling_size_MHz": 186, "highest_NQR_line_MHz": 93.7}, "F1": {"Vzz_1e21_V_per_m2": 20.1, "asymmetry": 0.06}, "F2": {"Vzz_1e21_V_per_m2": 17.5, "asymmetry": 0.06}, "F3": {"Vzz_1e21_V_per_m2": 16.6, "asymmetry": 0.03}, "F4": {"Vzz_1e21_V_per_m2": -7.99, "asymmetry": 0.43}}}, "structure": {"cell": {"a": 4.818, "b": 6.972, "c": 7.374, "alpha": 109.05, "beta": 103.32, "gamma": 90.75}, "sites": [["Cs", "2i", 0.3431, 0.6116, 0.7905], ["Hg", "2i", 0.1776, 0.9775, 0.305], ["F", "1a", 0, 0, 0], ["F", "2i", 0.151, 0.6673, 0.1838], ["F", "2i", 0.2166, 0.2909, 0.4041], ["F", "2i", 0.2998, 0.9929, 0.6307]], "relaxed_in": "r²SCAN", "starting_structure": "a calculated one from the Alexandria database"}, "ground_state": {"method": "r²SCAN", "program": "dft", "energy_above_hull_meV_per_atom": 22, "magnetic_order": "ferromagnetic", "kind_of_order_is_decided_in_this_method": false}, "notes_on_the_results": {"notes": ["The remaining notes are on the crystal's structure and ground state.", "Started from a learned potential's guess instead, DFT relaxes the crystal into another form, with space group C2/m and 20.00 Å³ per atom, which is 5 meV per atom lower.", "The magnetic order is undecided, since the lowest states are too close to rank with confidence.", "In r²SCAN, a gap as narrow as this crystal's is often half the real one, or less."]}, "run_times": {"this_property": ["r²SCAN single point with electric field gradients (11 atoms, 200 k-points, spin-polarised): 52 s on 4 vCPUs (Intel Xeon)."]}}